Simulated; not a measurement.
{"step": "Al(CH3CH(CH2)CH3)I* → AlI* + CH3CH(CH2)CH3*", "abbreviations": {"CH3CH(CH2)CH3": "isobutyl, C4H9"}, "face": "θ-CuAl₂(101)", "about": "Part of a network of reactions for the thermal atomic layer deposition of CuAl2 on itself. The slab was cut from the crystal at rev-vdW-DF2's lattice (a = 6.044, c = 4.870 Å), and is 6.3 Å thick, with its lowest 42% of atoms held and Al and Cu outermost. In rev-vdW-DF2 its surface energy is 20% above that of the lowest face that was tried, (001), at chemical potentials midway between those of the film's equilibria with its two neighbouring solids. In rev-vdW-DF2's tests of this slab with Cl, CO and an adatom, a finer k-mesh than the energies' moved an energy of adsorption by up to 0.03 eV (2.5%), a wider cell (where the site was the same) by 0.01 eV (1.1%), and more held layers by 0.11 eV (10.4%), where the percentages are of those energies' mean size. By rev-vdW-DF2's static energies this ending would take up more Al even at the film's Al-poor limit, so a lone fragment here binds to a face that would probably be partly covered. The film is taken to be this form of the crystal, though it may grow in another, or be amorphous.", "method": "Plane-wave PAW DFT in our DFT code. rev-vdW-DF2 made the structures and vibrations, from starts that learned potentials proposed, and r²SCAN+rVV10, optB88-vdW and RPBE are single points on those structures. optB88-vdW is close kin to rev-vdW-DF2, so their agreement shows little, and RPBE has no dispersion, so it binds large fragments too weakly. A star marks what is adsorbed. Each fragment is alone in its cell on a clean face, where a film that grows is crowded and rough. Energies are electronic, with no zero-point energy unless they say so. The slab is Al48Cu24, with its lowest 30 atoms held, in a cell of 1.41 nm² by 25 Å, with a dipole correction. Its k-mesh is 2×2 shifted for structures and 3×3 shifted for energies, which are extrapolated from a Gaussian smearing of 0.2 eV. Each energy had a search for lower electronic states. rev-vdW-DF2's also tested for a magnet, and the other methods have spin only where it found one. Wavenumbers are with the slab held still, so by the reduced mass the stretch of a bond to one of its atoms is too low, by up to about half where that atom is much the lighter. Reactants and products are each at their lowest found, and apart, from runs that aren't among those timed here. Atoms count as bonded within 1.22 times the sum of their covalent radii plus 0.1 Å, and hollows of different stacking aren't told apart.", "search": "The learned potential PET-MAD began 18 scans and 40 guesses with the bonds half made, and refined the lowest, which it also tried at 24 other places. Another learned potential climbed from 32 copies of the lowest tops. DFT tried 3 of the lowest paths, and a lower one may exist. Moves between sites and conformers are taken to be faster than the step. One calculator jumped between all these structures, which is the likely cause of any warning on its trajectory's energy.", "known_errors": ["Against 15 barriers of small molecules on Ru, Rh, Ir and NiAl, derived from measurements (three are those of functionals that match molecular beams, one of them RPBE), the mean absolute error was 0.41 eV (46% of the mean size) in rev-vdW-DF2, 0.50 (55%) in r²SCAN+rVV10, 0.35 (39%) in optB88-vdW and 0.16 (18%) in RPBE. On average rev-vdW-DF2 put the 7 from the gas 0.56 eV (77%) too low, the 5 splittings on the surface 0.29 eV (31%) too low and the 3 recombinations 0.28 eV (22%) too high. In rev-vdW-DF2, 29 differences between them of over 0.2 eV (0.87 on average) were 58% off, and 86% had the right sign. So rev-vdW-DF2 missed our pass mark (0.2 eV and 25%, with differences under 50% off and 85% right in sign). RPBE met it. Trends between faces are barely tested. No measured case had a halogen, a precursor or a large ligand, or was on Mo or a silicide.", "In all 26 whole reactions that were checked against tabulated enthalpies (of metal halides, carbonyls and RuO₄), all four methods put the way from the gaseous precursor to the film too far uphill, by a mean 1.6 to 1.9 eV a molecule (47% to 57% of the mean size). Their spread doesn't show this error, and how it's shared among the steps is unknown.", "A random 162 steps were searched again on PET-MAD alone, about three times as hard and from another seed. In rev-vdW-DF2 its top was over 0.1 eV lower (about 14% of a typical barrier) in 24, and that much higher in 11. Only 10 of the lower ones were converged saddles that lead to the products, and those were at most 0.5 eV lower.", "As a test of the program alone, VASP made r²SCAN+rVV10 single points on the same structures for 1099 steps of smaller fragments without spin. Its barriers differed from our DFT code's by a mean 0.004 eV (0.6% of their mean size), and by at most 0.03."], "outcome": "The top is a saddle that was converged on DFT's forces, with a negative curvature along its mode. DFT relaxations from its two sides gave the structures before and after it. Those could stop at 0.05 eV/Å, so either may be a shelf and no true minimum.", "top_above_the_reactants_eV": {"rev-vdW-DF2": 0.87, "r²SCAN+rVV10": 0.75, "optB88-vdW": 0.9, "RPBE": 0.99, "range": "0.24 eV, 27% of their mean size (0.15 eV without RPBE)"}, "reaction_energy_eV": {"rev-vdW-DF2": 0.16, "r²SCAN+rVV10": 0.06, "optB88-vdW": 0.23, "RPBE": -0.05, "range": "0.28 eV, 224% of their mean size (0.17 eV without RPBE)", "signs": "differ, but only by RPBE's"}, "rates": {"about": "By transition-state theory, at kT/h over the highest in free energy of the top and the two sides, with no tunnelling, diffusion or count of equivalent paths. Where two fragments meet, a constant is per site, and is to be multiplied by both coverages. The adsorbate's atoms vibrate harmonically on a rigid slab, with imaginary modes and those under 50 cm⁻¹ raised to that, which understates the entropy of what is loosely bound.", "°C": [200, 300, 400], "forward": {"rev-vdW-DF2_zero_point_change_to_the_top_eV": -0.03, "rev-vdW-DF2_prefactor_over_the_top_at_300_°C_per_s": "2.8e+12", "log10_rate_constant_per_s": {"rev-vdW-DF2": [3.5, 5.1, 6.2], "r²SCAN+rVV10": [4.8, 6.2, 7.1], "optB88-vdW": [3.1, 4.8, 5.9], "RPBE": [2.2, 4.0, 5.3], "range": [2.6, 2.2, 1.8], "range_without_RPBE": [1.7, 1.4, 1.2]}}, "backward": {"rev-vdW-DF2_zero_point_change_to_the_top_eV": -0.02, "rev-vdW-DF2_prefactor_over_the_top_at_300_°C_per_s": "2.9e+12", "log10_rate_constant_per_s": {"rev-vdW-DF2": [5.1, 6.4, 7.3], "r²SCAN+rVV10": [5.4, 6.6, 7.5], "optB88-vdW": [5.5, 6.7, 7.6], "RPBE": [1.6, 3.5, 4.8], "range": [3.9, 3.2, 2.8], "range_without_RPBE": [0.4, 0.3, 0.3]}}}, "in_rev-vdW-DF2": {"apart": {"Al(CH3CH(CH2)CH3)I*": "Al to 1 Al and 1 Cu; I to 1 Al", "AlI*": "Al to 5 Al and 1 Cu", "CH3CH(CH2)CH3*": "C to 1 Al"}, "along_the_path": {"before": {"eV_against_the_top_on_the_structures_mesh": -0.85, "parting_Al1–C2_Å": 1.98, "bonded": "Al to 1 Al and 1 Cu; I to 1 Al"}, "top": {"eV_against_the_top_on_the_structures_mesh": 0.0, "parting_Al1–C2_Å": 2.6, "bonded": "Al to 2 Al and 1 Cu; C to 1 Al"}, "after": {"eV_against_the_top_on_the_structures_mesh": -0.79, "parting_Al1–C2_Å": 4.95, "bonded": "Al to 5 Al and 1 Cu; C to 1 Al"}}, "at_the_top": {"bonds_to_the_slab_Å": {"Al1–Cu(s)": [2.28], "Al1–Al(s)": [2.74, 2.78], "C2–Al(s)": [2.06]}, "own_bonds_Å": {"C2–C5": 1.55, "C5–C7": 1.53, "C5–C11": 1.53, "Al1–I15": 2.51}, "bader_charge_e": -0.13, "bader_charges_e": {"Al1": 1.35, "C2": -0.76, "C5": 0.07, "C7": 0.01, "C11": 0.02, "I15": -0.69}, "work_function_eV": {"clean": 4.6, "with_it": 4.39}, "d_band_centre_of_the_bonded_atoms_when_clean_eV": -3.3, "largest_move_of_a_slab_atom_Å": 0.16, "wavenumbers_cm-1": "101i 17 22 27 50 62 86 94 133 141 243 249 309 360 390 419 515 527 790 895 921 937 966 1039 1136 1149 1168 1293 1311 1345 1360 1370 1428 1434 1444 1450 2805 2821 2873 2915 2923 2974 2992 2993 2999", "structure_Å": "Al1 0.00 0.00 1.56; C2 2.30 -1.15 1.95; H3 1.53 -1.11 2.75; H4 2.54 -2.24 1.93; C5 3.52 -0.32 2.43; H6 4.14 -0.04 1.55; C7 3.08 0.98 3.10; H8 2.44 1.59 2.43; H9 2.50 0.77 4.02; H10 3.95 1.60 3.37; C11 4.41 -1.15 3.36; H12 5.29 -0.57 3.68; H13 3.85 -1.45 4.26; H14 4.77 -2.06 2.85; I15 -1.21 -0.27 3.74; Al(s) -0.61 -1.39 -0.76; Cu(s) 0.45 1.12 -0.37; Al(s) 2.05 -0.80 -0.07"}}, "run_times": ["a search for a fragment's poses with the learned potential PET-MAD (87 atoms): 931 s on 16 vCPUs (AMD EPYC).", "a search for a step's saddles with the learned potential PET-MAD (87 atoms): 1,067 s on 16 vCPUs (Intel Xeon).", "rev-vdW-DF2 search for a saddle and its ends in our DFT code, with the learned potential PET-MAD choosing the steps, 2 runs (87 atoms): 229 to 1,845 s each on 16 vCPUs (AMD EPYC, Intel Xeon).", "rev-vdW-DF2 relaxation of a slab in our DFT code (72 atoms): 53 s on 16 vCPUs (Intel Xeon).", "rev-vdW-DF2 single point on a slab in our DFT code, with a search for lower electronic states, 3 runs (72 to 87 atoms): 18 to 295 s each on 16 vCPUs (AMD EPYC, Intel Xeon).", "r²SCAN+rVV10 single point on a slab in our DFT code, with a search for lower electronic states, 2 runs (72 to 87 atoms): 182 to 322 s each on 16 vCPUs (AMD EPYC, Intel Xeon).", "optB88-vdW single point on a slab in our DFT code, with a search for lower electronic states, 2 runs (72 to 87 atoms): 32 to 70 s each on 16 vCPUs (AMD EPYC, Intel Xeon).", "RPBE single point on a slab in our DFT code, with a search for lower electronic states, 2 runs (72 to 87 atoms): 27 to 81 s each on 16 vCPUs (AMD EPYC, Intel Xeon).", "searches for saddles and their ends with a learned potential, and not DFT (87 atoms): 29 s on one shared H100.", "rev-vdW-DF2 force constants of an adsorbate by finite differences in our DFT code, 3 runs (87 atoms): 391 to 909 s each on 16 vCPUs (AMD EPYC, Intel Xeon)."]}